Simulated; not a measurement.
{"formula": "PdRhGeO6", "space_group": "P4_2nm", "property": "magnetic ordering temperature, exchange couplings and magnons", "method": {"name": "r²SCAN fit to collinear orders' energies, with a classical Monte Carlo", "program": "The DFT code and UppASD 6.0.2", "known_error": "On insulators in our tests, it came within a quarter of the measured ordering temperature for 8 of 17, and was mostly too high."}, "notes": ["These values belong to the calculated collinear order, which may well not be the real one, and another order would have others.", "The couplings are from the energies of collinear orders, with the relaxed crystal held. 12 runs were made, in cells of up to 36 atoms. The k-meshes have 50 to 100 points.", "The Curie–Weiss temperature is much rougher than an ordering temperature, and can have the wrong sign where couplings compete.", "A coupling's neighbours are the number of such pairs that an atom of its first site has, on average.", "With the same couplings, quantum spins S would have mean-field and Curie–Weiss temperatures (S + 1)/S times as large as these classical ones.", "The remaining notes are on the crystal's structure and ground state.", "r²SCAN can choose the wrong magnetic order, or give one to a crystal that really has none."], "caution": "The crystal's structure or ground state is in some doubt; see the notes after the results.", "structure": {"cell": {"a": 4.471, "c": 9.109}, "sites": [["Pd", "2a", 0, 0, 0], ["Rh", "2a", 0, 0, 0.3344], ["Ge", "2a", 0, 0, 0.6661], ["O", "4c", 0.1887, 0.1887, 0.5062], ["O", "4c", 0.1928, 0.1928, 0.827], ["O", "4c", 0.2014, 0.2014, 0.168]], "relaxed_in": "r²SCAN", "starting_structure": "a calculated one from the Alexandria database"}, "values": {"curie_temperature_K": 44, "mean_field_temperature_K": 57, "curie_weiss_temperature_K": 57, "model_keeps_the_order": true, "magnon_bandwidth_meV": 57, "spin_wave_stiffness_meV_Å2": 129, "exchange_stiffness_pJ_per_m": 0.57, "mean_spins_with_what_they_induce_μB": {"Rh": 1.0}, "chief_couplings": [{"pair": "Rh–Rh", "distance_Å": 4.47, "neighbours": 4, "J_meV": 1.26}, {"pair": "Rh–Rh", "distance_Å": 5.54, "neighbours": 4, "J_meV": 2.3}, {"pair": "Rh–Rh", "distance_Å": 6.32, "neighbours": 2, "J_meV": 0.24}]}, "ground_state": {"method": "r²SCAN", "program": "dft", "energy_above_hull_meV_per_atom": 39, "magnetic_order": "ferromagnetic"}, "notes_on_the_results": {"notes": ["They are fitted to E = −Σ J e·e over pairs of unit vectors, so a positive J favours parallel spins. There are 4 couplings, out to 6.3 Å, which take in those of longer bonds. Of the couplings, 1 is too small to tell from none, and taken as none. The fit has no separate term for one bond within that reach, at 6.32 Å, so its coupling is either missing or taken in by others. The fit misses the energies by 0.13 meV per spin, where those energies span 14 meV per spin.", "All of one atom's couplings add up to: Rh +14.7 meV.", "In the model this order is stable against every small turn, so no spiral, canting or other order lies lower.", "The magnons are from linear spin-wave theory without anisotropy. Their stiffness is the geometric mean of three principal values that run from 110 to 190 meV Å².", "The remaining notes are on the crystal's structure and ground state.", "Without a U, the gap in r²SCAN of a compound with moments on an open d shell can be several times too narrow.", "The ground state leaves out spin–orbit coupling, which is strong on Rh, and can change or remove the moments, and with them the order and any gap."]}, "run_times": {"this_property": ["r²SCAN single point, 2 runs (18 atoms, 100 k-points, spin-polarised): 21 to 27 s each on 4 vCPUs (AMD EPYC).", "r²SCAN single point, 10 runs (36 atoms, spin-polarised): from 9 s to 45 s (both of those: 50 k-points) on 16 vCPUs, summing to 3.9 min.", "UppASD, classical Heisenberg Monte Carlo temperature scan with the model's ground state and spin waves (2 spins and 10 couplings per cell, supercells of some thousands of spins): 19 s on 16 vCPUs (AMD EPYC).", "Together these used 71 vCPU-minutes."]}}